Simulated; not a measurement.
{"formula": "Ba2AlPaO6", "space_group": "Fm-3m", "property": "orbital make-up of the electronic states", "method": {"name": "r²SCAN, with Löwdin's projections of the states", "program": "our DFT code", "known_error": "In our tests on 61 crystals, our DFT code and VASP agreed within 0.05 eV on a centre and 1 point on a share nine times in ten, but another choice of orbitals often changes a share by 10 to 60% of itself, and typically moves a centre by 0.1 eV, or by 0.3 for an early metal's d and 0.7 for a metal's p."}, "notes": ["Our DFT code projects the states on free atoms' orbitals, made orthogonal by Löwdin's method, and our own script averages over energy, so counts and shares are approximate.", "A shell's centre is the mean energy of the middle 80% of its filled states, over all its element's atoms, and its marks are the means around their 10% and 90% points. Its count includes its share of the bonds, so a formally empty shell has one too.", "What a shell has below the lowest energy that is counted, as in the 2s bands of N, O and F, is left out, so its count can be short.", "Energies are from the valence-band top, and states are counted down to −12 eV, or −17 for Ba 5p. A shell may have gaps between its marks, so its centre is a mean and needn't be a level. Weight in a distant band can pull a mark far out, and the centre too.", "In reality the 5f states of Pa are much changed by spin–orbit coupling and by correlation, which are left out, so their figures are only a rough guide.", "The shares of the highest filled and the lowest empty state are means over any states that are degenerate with them. Those within 0.3 eV can differ, since a flatter band nearby can outweigh that state.", "The rest of the states lies in shells that aren't named, such as most elements' outer s, or in no orbital, as between the atoms. Most metals' empty p shells aren't projected on, so their neighbours' counts and shares take in part of that weight.", "The empty d shell of Ba is projected on for the shares, and not for the counts.", "The d shells of Ba and Pa are wide enough to take in part of the neighbours' states, so their weight in the filled states can be too high.", "These states are calculated without spin–orbit coupling, which would split Ba 5p.", "The remaining notes are on the crystal's structure and ground state.", "Few compounds of Pa have been made, so a missing competing phase is likelier than usual.", "Where empty 5f levels set the gap, that in r²SCAN can be far narrower than a hybrid functional's, and we haven't tested it against measurement.", "With spin–orbit coupling a gap in r²SCAN is usually too narrow, so it needn't be nearer the real one than the gap without."], "structure": {"cell": {"a": 8.275}, "sites": [["Ba", "8c", 0.25, 0.25, 0.25], ["Al", "4a", 0, 0, 0], ["Pa", "4b", 0.5, 0.5, 0.5], ["O", "24e", 0.2365, 0, 0]], "relaxed_in": "r²SCAN", "starting_structure": "a calculated one from the Alexandria database"}, "values": {"filled_shells": {"Ba 5p": {"electrons_per_atom": 5.9, "centre_eV": -10.63, "lower_mark_eV": -10.9, "upper_mark_eV": -9.4}, "Al 3p": {"electrons_per_atom": 0.7, "centre_eV": -3.18, "lower_mark_eV": -5.0, "upper_mark_eV": -1.8}, "Pa 6d": {"electrons_per_atom": 1.9, "centre_eV": -2.81, "lower_mark_eV": -7.5, "upper_mark_eV": -1.7}, "Pa 5f": {"electrons_per_atom": 1.6, "centre_eV": -1.64, "lower_mark_eV": -3.1, "upper_mark_eV": -0.9}, "O 2p": {"electrons_per_atom": 5.0, "centre_eV": -1.78, "lower_mark_eV": -3.8, "upper_mark_eV": -0.3}}, "shares_within_0.3_eV_of_the_valence_band_top_percent": {"O 2p": 92, "Ba 5d": 1, "Pa 5f": 1, "the rest": 6}, "shares_within_0.3_eV_of_the_conduction_band_bottom_percent": {"Pa 5f": 96, "Ba 5d": 2, "the rest": 1}, "shares_of_the_highest_filled_state_percent": {"O 2p": 93, "Pa 5f": 1, "Ba 5d": 1, "the rest": 6}, "shares_of_the_lowest_empty_state_percent": {"Pa 5f": 95, "Ba 5d": 4, "the rest": 1}}, "ground_state": {"method": "r²SCAN", "program": "our DFT code", "energy_above_hull_meV_per_atom": 12, "magnetic_order": "none"}, "notes_on_the_results": {"notes": ["The highest energy at which Ba 5p holds most of the states is −10.39 eV, and the next band begins 4.95 eV above that."]}, "run_times": {"this_property": ["Our DFT code, r²SCAN single point with density of states, 2 runs (10 atoms, 6×6×6 k-mesh, 12×12×12 k-mesh for the density of states): 8 to 11 s each on 16 vCPUs (Intel Xeon).", "Of these, the runs added for the analysis of the shells (methods run: r²SCAN) used 2.1 vCPU-minutes.", "Of these, the runs added for the analysis of the band edges (methods run: r²SCAN) used 2.9 vCPU-minutes.", "A calculation may also rest on runs that weren't added for it."]}}